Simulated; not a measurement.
{"formula": "Fe2IrPt9", "space_group": "P4/mmm", "property": "magnetic ground state among collinear orders", "method": {"name": "r²SCAN", "program": "dft", "known_error": "On metals of V to Ni other than oxides and halides in our tests, it told rightly whether a magnet has a net moment or is an antiferromagnet in 82 of 96, made strong magnets' net moments 14% too large on average, and gave moments to 13 of 22 that have no magnetic order. Its competing phases and elements may have used any of our builds. Put on one zero, their energies agreed within 0.13 meV per atom in nine of ten, but about one magnetic run in fifty ended in another state."}, "notes": ["The moments are spins alone, and a site's is that within a sphere whose radius is about 0.4 of its atom's shortest bond.", "The values with spin–orbit coupling rest on a further run, with no atom moved and the spins started along c. All the others leave it out.", "r²SCAN puts the magnetic metals Cr, Fe and Co too low in energy beside many of their compounds, so one that has been made can seem unstable, most of all where that element is among its competing phases.", "Plain r²SCAN's moments in the antiferromagnetic metals that we tested were about right where the measured ones are large, but 1 to 2 μB too high where those are about 2 μB or less. Plain r²SCAN also gives moments, small or large, to many metals that have no magnetic order."], "caution": "Some of these results are doubtful; see the notes after them.", "structure": {"cell": {"a": 3.897, "c": 11.673}, "sites": [["Fe", "2g", 0, 0, 0.3326], ["Ir", "1a", 0, 0, 0], ["Pt", "1c", 0.5, 0.5, 0], ["Pt", "2e", 0, 0.5, 0.5], ["Pt", "2h", 0.5, 0.5, 0.3357], ["Pt", "4i", 0, 0.5, 0.1702]], "relaxed_in": "r²SCAN", "starting_structure": "a calculated one from the Alexandria database"}, "values": {"magnetic_order": "antiferromagnetic", "kind_of_order_is_decided_in_this_method": true, "net_moment_μB_per_formula_unit": 0.0, "site_moments_μB": {"Fe": [3.55, -3.55], "Ir": [0.05, -0.05]}, "with_spin_orbit": {"sizes_of_spin_moments_μB": {"Fe": 3.54}}, "without_it_on_the_same_k_points": {"sizes_of_spin_moments_μB": {"Fe": 3.55}}, "list_of_orders": [{"order": "the ground state's order (spins opposed in 3/5 of the Fe–Fe pairs at 3.91 Å and 3/4 at 5.53 Å)", "energy_meV_per_magnetic_atom": -6.1}, {"order": "spins opposed in 2/5 of the Fe–Fe pairs at 3.91 Å and 3/4 at 5.53 Å", "energy_meV_per_magnetic_atom": -1.3}, {"order": "parallel spins on Fe with Ir opposed", "energy_meV_per_magnetic_atom": 0}, {"order": "spins opposed in 1/5 of the Fe–Fe pairs at 3.91 Å and half at 5.53 Å", "energy_meV_per_magnetic_atom": 1.2}, {"order": "spins opposed in all of the Fe–Fe pairs at 3.91 Å and none at 5.53 Å", "energy_meV_per_magnetic_atom": 73}]}, "ground_state": {"method": "r²SCAN", "program": "dft", "energy_above_hull_meV_per_atom": 56}, "notes_on_the_results": {"notes": ["By their coarse meshes of k-points, the list's energies can be several meV off.", "Spins are opposed in 3/5 of the Fe–Fe pairs at 3.90 Å and in 3/4 at 5.52 Å. The spins form (101) layers 1.2 to 2.5 Å apart, two up and two down.", "This is the lowest state found from 15 collinear starts. The list's distances and energies, per Fe, are from rougher runs with fewer k-points, on the structure relaxed from parallel spins. With the two compared states relaxed and with the full k-points, this state lies 5.0 meV per Fe below the state whose large Fe spins are parallel. The list leaves out further states, from +39 up."]}}